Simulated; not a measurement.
{"formula": "Sn4OF6", "space_group": "P2_12_12_1", "property": "large polarons", "method": {"name": "r²SCAN, by Fröhlich's model and Feynman's solution of it, from the band masses, the Born charges and the vibrations at Γ", "program": "dft", "known_error": "In our tests on six simple semiconductors and halides, the electrons' coupling lay within 20% of the value that follows from measurements in five (listed by Devreese, arXiv:cond-mat/0004497) and was half of it in CuCl (whose measured phonon we took from memory), and holes, edges of d or f bands and compounds of Pb, Bi or Po weren't tested."}, "notes": ["Spin–orbit coupling is left out. Where an edge is made of the levels of Sn, other than s levels, it can change that carrier's mass severalfold, and the other values change with the mass.", "Masses are in electron masses, at the polar phonons' energy from each band edge, and α is the Fröhlich coupling. The model leaves out short-range forces, which can trap a carrier whatever its α.", "Here k is in the reciprocal vectors of the cell that is given.", "The remaining notes are on the crystal's structure and ground state.", "The gap of a halide in r²SCAN is typically 25 to 35% too narrow, by our tests."], "structure": {"cell": {"a": 4.944, "b": 10.813, "c": 16.081}, "sites": [["Sn", "4a", 0.0374, 0.0288, 0.1911], ["Sn", "4a", 0.0357, 0.7004, 0.681], ["Sn", "4a", 0.0367, 0.9118, 0.5138], ["Sn", "4a", 0.1404, 0.3064, 0.5912], ["O", "4a", 0.1652, 0.8685, 0.6332], ["F", "4a", 0.1326, 0.7879, 0.7954], ["F", "4a", 0.1481, 0.2373, 0.9662], ["F", "4a", 0.1507, 0.5261, 0.4255], ["F", "4a", 0.153, 0.7205, 0.2978], ["F", "4a", 0.1988, 0.1209, 0.6194], ["F", "4a", 0.2284, 0.7641, 0.9644]], "relaxed_in": "r²SCAN", "starting_structure": "a calculated one from the Materials Project"}, "values": {"electron_frohlich_coupling": 5.77, "electron_polaron_binding_meV": null, "electron_polaron_mass_m_e": null, "hole_frohlich_coupling": 7.86, "hole_polaron_binding_meV": null, "hole_polaron_mass_m_e": null, "mean_longitudinal_polar_phonon_meV": 37}, "ground_state": {"method": "r²SCAN", "program": "dft", "energy_above_hull_meV_per_atom": 0, "magnetic_order": "none"}, "notes_on_the_results": {"notes": ["ε∞ is 3.42 and ε₀ is 12.3, and 1/ε∞ − 1/ε₀, as a mean over directions, is 0.209. The longitudinal polar modes that screen most lie between 13 and 74 meV. One mean stands for them only roughly.", "Electrons, at the zone-boundary point k = (0.5, 0, 0.5): the conductivity mass is 1.8, and α uses ⟨√m⟩² = 1.8, over 2 bands. Summed over the polar modes, α is 5.77, and with a mean phonon of 37 meV the length √(ħ/2mω) is 7.6 Å. The polaron is bound by 236 meV, and its mass is 13. With the band's anisotropy, the coupling adds to the polaron's mass, to first order, as α = 6.52 would in a round band. The bands' mixing, which is left out, would make the polaron heavier. By direction and band, the masses run from about 1.1 to 8.2 or more, so one mass stands for them only roughly. The polaron's binding and mass count as no value, since so strongly coupled a carrier may well trap itself and hop, which a large polaron's model doesn't describe.", "Holes, at Γ: the conductivity mass is 2.0, and α uses ⟨√m⟩² = 3.4. Summed over the polar modes, α is 7.86, and with a mean phonon of 37 meV the length √(ħ/2mω) is 5.6 Å. The polaron is bound by 348 meV, and its mass is 100. With the band's anisotropy, the coupling adds to the polaron's mass, to first order, as α = 10.91 would in a round band. By direction and band, the masses run from about 0.93 to 21 or more, so one mass stands for them only roughly. The polaron's binding and mass count as no value, since so strongly coupled a carrier may well trap itself and hop, which a large polaron's model doesn't describe.", "Each band within 0.12 eV of an edge is calculated out to 0.4 Å⁻¹ from it, and interpolated smoothly between the calculated directions. The conductivity mass is from the carriers' mean squared speed in those bands, by Boltzmann's weights. Their kT is set to two fifths of the phonons' energy, so that a parabolic band's current would be carried at that energy.", "For the coupling and the range of masses, a band is taken as a parabola in each direction, which understates α and the polaron's mass where it flattens further out. Where it doesn't reach the phonons' energy, the parabola is fitted where it comes nearest to that, and is rough. In the coupling, a split-off band counts by its Boltzmann factor at 300 K, or is left out if it's over 0.04 eV away and flat in some direction. A polaron's mass is the conductivity mass times the factor that Feynman's whole solution gives for the ellipsoid that best fits its band."]}, "run_times": {"this_property": ["r²SCAN DFPT Γ-point phonons, permittivity and Born charges with their ground state (44 atoms, 16 k-points, further k-points of its own for the field's response): 4.4 min on 16 vCPUs (AMD EPYC).", "r²SCAN single point with band energies, 2 runs (44 atoms, 16 k-points, bands at 56 k-points): 59 to 65 s each on 16 vCPUs (AMD EPYC).", "Together these used 1.7 vCPU-hours."]}}